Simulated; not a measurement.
{"material": "amorphous Sn₈₀In₂₀ oxide", "nominal_atomic_percent": {"In": 6.9, "O": 65.52, "Sn": 27.59}, "how_its_cells_were_made": "The learned potential PET-MAD-S 1.6 cooled 6 melts of about 100 atoms (starting temperature 3300 to 3700 K) at 72 to 230 K/ps, with its pressure corrected to DFT's, to 45% of their starting temperature, and then to 300 K in a few ps. VASP, in r²SCAN+rVV10 without spin, then relaxed each glass's atoms and volume at 0 K. Springs kept the hot anions from pairing. So fast a quench leaves more disorder than a real glass has, and the composition may really crystallise or unmix.", "cell": "Number 5 of 6. One cell's values scatter about the glass's.", "atoms_in_the_cell": {"In": 6, "O": 65, "Sn": 28}, "structure": {"method": "A learned potential's quench, last relaxed in r²SCAN+rVV10 by our DFT code.", "cubic_cell_side_angstrom": 10.863, "positions_angstrom": {"In": [[1.14, 3.63, 4.48], [2.91, 0.71, 9.97], [8.21, 3.93, 4.6], [5.95, 3.66, 9.05], [3.35, 8.35, 8.87], [7.64, 0.42, 9.36]], "O": [[1.32, 9.62, 6.45], [1.65, 2.06, 3.05], [2.24, 3.98, 6.27], [4.93, 1.42, 3.09], [8.29, 8.97, 4.51], [6.88, 7.52, 6.2], [3.0, 7.12, 1.84], [4.12, 8.33, 4.52], [9.78, 0.13, 7.68], [3.25, 7.4, 6.87], [9.64, 3.94, 10.19], [6.13, 10.66, 10.86], [10.77, 7.32, 4.74], [3.12, 0.14, 4.71], [7.5, 5.57, 0.39], [6.05, 7.52, 2.63], [4.08, 1.7, 0.61], [0.5, 5.54, 0.78], [2.61, 4.05, 1.26], [7.8, 5.94, 4.22], [1.74, 4.2, 9.68], [2.21, 6.36, 4.13], [1.18, 8.01, 8.59], [6.75, 10.44, 7.79], [10.24, 9.77, 10.06], [4.97, 7.54, 0.1], [0.53, 8.0, 1.29], [10.18, 0.18, 4.26], [1.67, 9.1, 3.59], [10.79, 4.74, 3.31], [1.2, 10.74, 1.74], [4.96, 5.64, 5.02], [0.22, 5.38, 8.02], [9.16, 8.39, 7.03], [9.93, 2.86, 4.88], [4.34, 1.86, 6.55], [9.75, 7.05, 9.77], [3.62, 10.39, 8.2], [4.88, 4.67, 7.41], [8.9, 1.33, 10.56], [1.14, 1.37, 5.68], [2.16, 1.71, 8.2], [9.17, 7.08, 2.13], [3.38, 3.71, 4.01], [7.5, 8.33, 10.8], [5.77, 10.44, 5.5], [8.06, 0.69, 5.56], [6.97, 2.15, 8.16], [10.21, 2.87, 7.61], [5.43, 7.58, 8.46], [6.37, 3.08, 5.36], [4.12, 9.73, 1.97], [6.63, 2.7, 0.11], [4.92, 5.18, 2.14], [7.83, 1.47, 2.32], [7.36, 5.24, 8.61], [1.11, 1.64, 10.58], [10.29, 2.46, 1.54], [8.92, 5.19, 6.35], [6.5, 10.17, 2.7], [9.3, 10.02, 1.62], [5.03, 5.1, 10.06], [7.89, 4.07, 2.49], [2.7, 6.65, 10.01], [2.69, 9.58, 10.52]], "Sn": [[7.46, 9.43, 6.28], [9.48, 8.25, 0.48], [2.26, 9.0, 1.51], [8.48, 3.1, 0.84], [2.72, 0.48, 6.7], [3.73, 5.69, 0.55], [10.52, 0.51, 0.55], [8.43, 10.64, 3.34], [6.02, 1.23, 1.38], [9.23, 4.64, 8.27], [2.0, 7.99, 5.31], [5.9, 8.93, 1.13], [9.99, 1.33, 6.11], [4.36, 3.76, 5.71], [4.72, 10.16, 3.86], [3.45, 2.62, 2.36], [0.74, 3.56, 0.46], [5.14, 6.64, 6.75], [1.24, 0.23, 3.79], [0.31, 6.54, 2.74], [0.76, 6.33, 9.74], [7.38, 6.02, 2.28], [1.27, 3.49, 7.91], [6.5, 6.63, 9.91], [8.91, 7.02, 5.46], [6.3, 1.34, 6.42], [4.21, 6.6, 3.42], [10.68, 9.27, 8.04]]}}, "density": {"method": "The volume that VASP's r²SCAN+rVV10 gave after the learned potential's quench.", "known_error": "It was 4% from the measured density (root mean square) in 45 oxide glasses and dense films.", "g_per_cm3": 6.55}, "thermal_conductivity": {"method": "Calculated by the harmonic theory of Allen and Feldman, in r²SCAN+rVV10 without spin, by our plane-wave PAW DFT code. That relaxed the cell's atoms again at its volume, to 0.003 eV/Å, and found its force constants by perturbation theory, at 500 eV and Γ. They were interpolated to 4×4×4 wavevectors, with the long-ranged forces of the Born charges. A mode's diffusivity sums its couplings to the others by the heat flux, and we gave that sum's delta function a Gaussian's standard deviation of 1.1 meV, which is four spacings of the lower half of the modes. The modes have Bose–Einstein statistics, and the structure is frozen at every temperature. Anharmonicity, the long free paths of sound waves, any electrons' heat and a film's interfaces are left out.", "known_error": "It usually reads low, and it failed its check on films. For about 55 bulk oxide glasses at room temperature, it gave a median 0.8 of the measured value, and 0.65 to 1.1 for eight in ten. About a quarter of those were measured as diffusivities, which we multiplied by our own heat capacities. For 19 oxide and nitride films the median was 0.8 too, but that range was 0.5 to 1.6, and it predicted the changes between one laboratory's films no better than assuming none. In–Zn and In–Ga–Zn oxides read 0.45 to 0.75, and no oxide of Hf or Zr could be checked. Other temperatures are nearly unchecked, and the cold values can be much lower still, as Si₃N₄'s was at 100 K.", "at_300_k_w_per_m_k": 0.8, "along_x_y_and_z_at_300_k_w_per_m_k": [0.767, 0.81, 0.822], "by_temperature_w_per_m_k": {"100 K": 0.435, "150 K": 0.58, "200 K": 0.68, "250 K": 0.75, "300 K": 0.8, "400 K": 0.861, "500 K": 0.894, "600 K": 0.914}}, "dielectric_response": {"method": "Perturbation theory in r²SCAN+rVV10 by our DFT code, on a shifted 2×2×2 mesh, with the ions' part from the harmonic modes at Γ. One soft mode can dominate that part in a cell.", "known_error": "These weren't themselves checked against measurements. In 356 oxide cells both constants were a median 2% above those of a method in VASP, whose static constant erred by about 25% against measured oxides. That one was 1.6 to 1.8 times too high for five of nine films with much La or Zr, and only 0.4 to 0.6 of the four highest measured constants, those of Nb₂O₅, SrTa₂O₆, LaLuO₃ and a bismuth borate.", "electronic_dielectric_constant": 4.31, "static_dielectric_constant": 16.2, "mean_born_charges_e": {"In": 3.4, "O": -2.08, "Sn": 4.1}}, "notes_on_the_results": {"remarks": ["1 of the 6 melts showed Bragg peaks at first, and ended amorphous only when cooled again, faster."]}, "run_times": ["r²SCAN+rVV10 relaxation, perturbation theory with a field and Allen–Feldman sums in our DFT code (99 atoms): 683 s on 16 vCPUs (AMD EPYC)."]}